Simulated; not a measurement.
{"series": "The ions of MO2(NMe2)2, in the gas", "what_changes": "the central atom, M", "about": "These values are gathered from the members' own records, and the series may have further members that aren't given here. A pair of members is compared in the methods that have both. The methods disagree on it if two put it in opposite orders, each by more than any stated margin, and it's otherwise too close to tell if one is within that margin. Signs are counted likewise. A percentage is null where the mean size is within the margin. Agreement between methods doesn't show that they're right.", "quantities": [{"quantity": "the vertical ionisation energy, in eV", "methods_and_checks": ["Single points in PySCF, in a triple-zeta basis with diffuse functions (quadruple zeta for CCSD(T)), on ωB97X-D3(BJ) structures, with a shared spin–orbit shift and, unless the value is vertical, zero-point energy. A member may never have been made. The check that follows covers only the members that are marked as within it. On 24 measured vertical ionisation energies of transition metals' compounds (d⁰ and d¹⁰ halides and oxides, metallocenes and two carbonyls), ωB97M-V is off by a mean of 0.22 eV (2.3%), which passes the limit of 5% that was set beforehand, as do its trends."], "members": [{"member": "CrO2(NMe2)2", "note": "The double hybrid lies 2.61 eV outside the other functionals' range for this value. Either side may be wrong, as where one determinant describes a species badly. In ωB97M-V, CrO2(NMe2)2⁺ at the neutral's structure is a mixture of spins (⟨S²⟩ is 1.01, against 0.75 for a pure doublet), and no energy is corrected for that.", "ωB97M-V": 7.85, "PBE0-D3(BJ)": 7.74, "r²SCAN-D4": 7.7, "B2GP-PLYP-D3(BJ)": 10.46}, {"member": "MoO2(NMe2)2", "note": "In the reference determinant of B2GP-PLYP-D3(BJ), MoO2(NMe2)2⁺ at the neutral's structure is a mixture of spins (⟨S²⟩ is 1.01, against 0.75 for a pure doublet), which makes B2GP-PLYP-D3(BJ) less sure.", "ωB97M-V": 8.26, "PBE0-D3(BJ)": 8.01, "r²SCAN-D4": 7.84, "B2GP-PLYP-D3(BJ)": 8.3}, {"member": "WO2(NMe2)2", "note": "In the reference determinant of B2GP-PLYP-D3(BJ), WO2(NMe2)2⁺ at the neutral's structure is a mixture of spins (⟨S²⟩ is 0.93, against 0.75 for a pure doublet), which makes B2GP-PLYP-D3(BJ) less sure.", "ωB97M-V": 8.44, "PBE0-D3(BJ)": 8.15, "r²SCAN-D4": 7.95, "B2GP-PLYP-D3(BJ)": 8.37}], "agreement": {"margin": 0.05, "all methods": {"on_each_member's_sign": {"agree": 3, "disagree": 0}, "on_each_pair's_order": {"agree": 1, "disagree": 2}}, "PBE0-D3(BJ) against ωB97M-V": {"on_each_member's_sign": {"agree": 3, "disagree": 0}, "on_each_pair's_order": {"agree": 3, "disagree": 0}, "mean_difference": -0.217, "mean_absolute_difference_as_percent_of_the_mean_size": 2.6, "mean_absolute_difference_in_changes_between_members_as_percent_of_their_mean_size": 30.5}, "r²SCAN-D4 against ωB97M-V": {"on_each_member's_sign": {"agree": 3, "disagree": 0}, "on_each_pair's_order": {"agree": 3, "disagree": 0}, "mean_difference": -0.353, "mean_absolute_difference_as_percent_of_the_mean_size": 4.3, "mean_absolute_difference_in_changes_between_members_as_percent_of_their_mean_size": 57.6}, "B2GP-PLYP-D3(BJ) against ωB97M-V": {"on_each_member's_sign": {"agree": 3, "disagree": 0}, "on_each_pair's_order": {"agree": 1, "disagree": 2}, "mean_difference": 0.86, "mean_absolute_difference_as_percent_of_the_mean_size": 11.1, "mean_absolute_difference_in_changes_between_members_as_percent_of_their_mean_size": 454.2}}}, {"quantity": "the adiabatic ionisation energy, in eV", "methods_and_checks": ["Single points in PySCF, in a triple-zeta basis with diffuse functions (quadruple zeta for CCSD(T)), on ωB97X-D3(BJ) structures, with a shared spin–orbit shift and, unless the value is vertical, zero-point energy. A member may never have been made. Each ion has the lowest form that any start reached. Other isomers weren't searched for, and may lie lower. The check that follows covers only the members that are marked as within it. On 23 measured adiabatic ionisation energies of transition metals' compounds (small oxides, carbonyls, Cp compounds and three monofluorides), ωB97M-V is off by a mean of 0.22 eV (2.9%), which passes the limit of 5% that was set beforehand, as do its trends."], "members": [{"member": "CrO2(NMe2)2", "note": "The double hybrid lies 2.29 eV outside the other functionals' range for this value. Either side may be wrong, as where one determinant describes a species badly. In ωB97M-V, CrO2(NMe2)2⁺ is a mixture of spins (⟨S²⟩ is 1.12, against 0.75 for a pure doublet), and no energy is corrected for that.", "ωB97M-V": 7.48, "PBE0-D3(BJ)": 7.41, "r²SCAN-D4": 7.39, "B2GP-PLYP-D3(BJ)": 9.77}, {"member": "MoO2(NMe2)2", "note": "In the reference determinant of B2GP-PLYP-D3(BJ), MoO2(NMe2)2⁺ is a mixture of spins (⟨S²⟩ is 0.96, against 0.75 for a pure doublet), which makes B2GP-PLYP-D3(BJ) less sure.", "ωB97M-V": 7.96, "PBE0-D3(BJ)": 7.79, "r²SCAN-D4": 7.65, "B2GP-PLYP-D3(BJ)": 8.02}, {"member": "WO2(NMe2)2", "ωB97M-V": 8.22, "PBE0-D3(BJ)": 8.02, "r²SCAN-D4": 7.85, "B2GP-PLYP-D3(BJ)": 8.16}], "agreement": {"margin": 0.05, "all methods": {"on_each_member's_sign": {"agree": 3, "disagree": 0}, "on_each_pair's_order": {"agree": 1, "disagree": 2}}, "PBE0-D3(BJ) against ωB97M-V": {"on_each_member's_sign": {"agree": 3, "disagree": 0}, "on_each_pair's_order": {"agree": 3, "disagree": 0}, "mean_difference": -0.147, "mean_absolute_difference_as_percent_of_the_mean_size": 1.9, "mean_absolute_difference_in_changes_between_members_as_percent_of_their_mean_size": 17.6}, "r²SCAN-D4 against ωB97M-V": {"on_each_member's_sign": {"agree": 3, "disagree": 0}, "on_each_pair's_order": {"agree": 3, "disagree": 0}, "mean_difference": -0.257, "mean_absolute_difference_as_percent_of_the_mean_size": 3.3, "mean_absolute_difference_in_changes_between_members_as_percent_of_their_mean_size": 37.8}, "B2GP-PLYP-D3(BJ) against ωB97M-V": {"on_each_member's_sign": {"agree": 3, "disagree": 0}, "on_each_pair's_order": {"agree": 1, "disagree": 2}, "mean_difference": 0.763, "mean_absolute_difference_as_percent_of_the_mean_size": 10.2, "mean_absolute_difference_in_changes_between_members_as_percent_of_their_mean_size": 317.6}}}, {"quantity": "the adiabatic electron affinity, in eV", "methods_and_checks": ["Single points in PySCF, in a triple-zeta basis with diffuse functions (quadruple zeta for CCSD(T)), on ωB97X-D3(BJ) structures, with a shared spin–orbit shift and, unless the value is vertical, zero-point energy. A member may never have been made. Each ion has the lowest form that any start reached. Other isomers weren't searched for, and may lie lower. The check that follows covers only the members that are marked as within it. On 36 measured adiabatic electron affinities of transition metals' compounds (mostly oxides and carbonyls, with only two halides), ωB97M-V is off by a mean of 0.20 eV (9.8%), which passes the limit of 12% that was set beforehand, as do its trends."], "members": [{"member": "CrO2(NMe2)2", "note": "The double hybrid lies 0.96 eV outside the other functionals' range for this value. Either side may be wrong, as where one determinant describes a species badly.", "ωB97M-V": 2.25, "PBE0-D3(BJ)": 1.99, "r²SCAN-D4": 1.59, "B2GP-PLYP-D3(BJ)": 0.64}, {"member": "MoO2(NMe2)2", "ωB97M-V": 1.11, "PBE0-D3(BJ)": 0.93, "r²SCAN-D4": 0.8, "B2GP-PLYP-D3(BJ)": 0.68}, {"member": "WO2(NMe2)2", "ωB97M-V": 0.63, "PBE0-D3(BJ)": 0.46, "r²SCAN-D4": 0.38, "B2GP-PLYP-D3(BJ)": 0.29}], "agreement": {"margin": 0.05, "all methods": {"on_each_member's_sign": {"agree": 3, "disagree": 0}, "on_each_pair's_order": {"agree": 2, "disagree": 0, "too_close_to_tell": 1}}, "PBE0-D3(BJ) against ωB97M-V": {"on_each_member's_sign": {"agree": 3, "disagree": 0}, "on_each_pair's_order": {"agree": 3, "disagree": 0}, "mean_difference": -0.203, "mean_absolute_difference_as_percent_of_the_mean_size": 15.3, "mean_absolute_difference_in_changes_between_members_as_percent_of_their_mean_size": 5.6}, "r²SCAN-D4 against ωB97M-V": {"on_each_member's_sign": {"agree": 3, "disagree": 0}, "on_each_pair's_order": {"agree": 3, "disagree": 0}, "mean_difference": -0.407, "mean_absolute_difference_as_percent_of_the_mean_size": 30.6, "mean_absolute_difference_in_changes_between_members_as_percent_of_their_mean_size": 25.3}, "B2GP-PLYP-D3(BJ) against ωB97M-V": {"on_each_member's_sign": {"agree": 3, "disagree": 0}, "on_each_pair's_order": {"agree": 2, "disagree": 0, "too_close_to_tell": 1}, "mean_difference": -0.793, "mean_absolute_difference_as_percent_of_the_mean_size": 59.6, "mean_absolute_difference_in_changes_between_members_as_percent_of_their_mean_size": 78.4}}}, {"quantity": "the peak of the total cross section for ionisation by electrons, in Å²", "methods_and_checks": ["The binary-encounter-Bethe (BEB) model, on PySCF's Hartree–Fock orbitals with its threshold moved to DFT's ionisation energy, or on G₀W₀'s levels from ωB97X-D3(BJ). Both have core potentials beyond Ne. On 1 measured peak cross section of a transition metal's compound, BEB on Hartree–Fock's levels is off by 0.30 Å² (2.0%), but that is too few to judge."], "members": [{"member": "CrO2(NMe2)2", "BEB on Hartree–Fock's levels": 20.0, "BEB on G₀W₀'s levels": 23.6}, {"member": "MoO2(NMe2)2", "BEB on Hartree–Fock's levels": 21.0, "BEB on G₀W₀'s levels": 24.7}, {"member": "WO2(NMe2)2", "BEB on Hartree–Fock's levels": 20.9, "BEB on G₀W₀'s levels": 24.6}], "agreement": {"BEB on G₀W₀'s levels against BEB on Hartree–Fock's levels": {"on_each_member's_sign": {"agree": 3, "disagree": 0}, "on_each_pair's_order": {"agree": 3, "disagree": 0}, "mean_difference": 3.67, "mean_absolute_difference_as_percent_of_the_mean_size": 17.8, "mean_absolute_difference_in_changes_between_members_as_percent_of_their_mean_size": 10.0}}}, {"quantity": "the mean static electronic polarisability, in Å³", "methods_and_checks": ["ωB97M-V without its VV10 term, in PySCF, with all electrons in x2c-TZVPPall and diffuse functions. The polarisability is the electronic part alone, from the dipole in small static fields. The check that follows covers only the members that are marked as within it. On 16 measured polarisabilities (of hydrides, halides, three metallocenes and OsO4), ωB97M-V is off by a mean of 0.31 Å³ (3.6%), which passes the limit of 6% that was set beforehand, as do its trends."], "members": [{"member": "CrO2(NMe2)2", "ωB97M-V": 17.4}, {"member": "MoO2(NMe2)2", "ωB97M-V": 17.6}, {"member": "WO2(NMe2)2", "ωB97M-V": 17.3}]}]}